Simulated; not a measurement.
{"material": "amorphous Al₀.₈La₀.₂O₀.₉₁N₀.₃₉ on InP", "family": "amorphous insulators on silicon, germanium and other cubic channels", "design": {"channel": "InP", "host": "Al", "guest": "La", "share": 0.2, "nitrogen": 0.3}, "what": "one periodic stack of amorphous Al₀.₈La₀.₂O₀.₉₁N₀.₃₉ and InP(001), with two interfaces", "formula": "Al59In48La15N32O75P40", "method": "A stack is periodic, with two abrupt interfaces on InP(001), and has no native oxide, interlayer, hydrogen or fixed charge. Both of the channel's faces end in In. The insulator has just enough extra anions to take the electrons of the faces' cut bonds. The insulator was melted and quenched between the faces by the learned potential PET-MAD, with every mass set to 25 u, under restraints that keep the channel whole, its back bonds free of anions, the anions apart and the film unpolarised. Then r²SCAN relaxed it for up to about eight steps at one k-point, with the channel's inner planes held, and lined up the two sides by the potentials at their atoms. The insulator's edges are medians over 6 cells of the glass alone, which PET-MAD quenched and r²SCAN relaxed. They are from PBE0 with 1/ε∞ of exact exchange, in one snapshot of PET-MAD's zero-point and 300 K vibrations. The channel's edges are HSE06's at r²SCAN's lattice, with the valence edge raised as spin–orbit coupling raises r²SCAN's. The code is our DFT code, but for the channel's lattice and spin–orbit shift and the glass's ε∞, which are VASP's.", "check_against_measurements": {"summary": "This method failed its check, against internal photoemission from one group on 12 channels and photoemission from seven groups on silicon. Between channels, a change in the insulator's conduction edge over the channel's valence edge was 0.68 eV off (root mean square), where 0.5 was allowed and predicting no change gives 0.70. A change of insulator was 0.69 eV off for electrons, against 0.64, and 0.87 for holes, against 0.92. Without silica, both were about twice as far off as predicting no change. Against internal photoemission, the conduction edges of insulators other than silica lay 0.5 eV too low on silicon, on average, and 0.5 eV too high on germanium. Barriers for holes were 0.7 eV too high on average, and Al₂O₃'s and HfO₂'s on silicon 0.9 to 2.3 eV too high. Nine of the alloy channels weren't compared, SiGe among them. The channel's gap, which the barrier for electrons subtracts, is unchecked, as are the density, the permittivity and the bonds.", "properties": {}}, "caveats": ["The potential feels no long-range field, and it sets where the ions near the interface end up, and so the interface's dipole. Melting eight pairs again in r²SCAN moved their mean barriers by up to 0.7 eV, and the standard errors leave that out.", "A stack has a gap if r²SCAN gives it over 0.3 eV at its one k-point. The others are averaged in, and the mean is unsound if they are the majority.", "By our own rule, a cell is partly crystallised if its cations' strongest Bragg peak is over half a perfect crystal's. Glassy ones have 0.15 to 0.4 of it, and some lie between.", "The hybrid's gaps of these glasses can miss those of real films by about 2 eV either way. Silica's is 9.9 eV against a measured 8.9 (Afanas'ev and Stesmans, 2000)."], "against_photoemission": "This very pair wasn't compared. In the check's Al₂O₃ on InP, the insulator's conduction edge over the channel's valence edge is within 0.1 eV of one group's measured value, and the barrier for holes is 1.08 eV above what follows from that group's gap of the insulator. Nitrogen moves the valence edge, and this design may miss by another amount.", "this_stack": {"electron_barrier_ev": 2.248, "hole_barrier_ev": 1.407, "r2scan_gap_at_one_k_point_ev": 1.494}, "mean_of_all_stacks": {"electron_barrier_ev": 2.429, "hole_barrier_ev": 1.226, "percent_with_a_gap": 90.0}, "partly_crystallised": false, "strongest_bragg_peak_of_the_cations": 0.162, "mean_atom_of_the_channel_faces": {"bonds_to_insulator_anions": 2.125, "bonds_to_insulator_cations": 0.375, "bonds_along_the_face": 0.0, "share_with_under_four_bonds": 0.062}, "largest_force_left_ev_angstrom": 0.095, "quench_ps": 13.8, "structure_from_learned_potential": {"lattice_angstrom": [[11.81, 0.0, 0.0], [0.0, 11.81, 0.0], [0.0, 0.0, 34.653]], "sites_fractional": [["In", 0.9939, 0.0097, 0.4052], ["In", 0.2834, 0.2906, 0.4238], ["In", 0.0194, 0.5202, 0.4344], ["In", 0.2322, 0.7606, 0.4226], ["In", 0.4463, 0.9743, 0.4389], ["In", 0.7653, 0.3338, 0.4455], ["In", 0.4924, 0.5078, 0.4259], ["In", 0.7735, 0.7803, 0.4291], ["P", 0.1241, 0.3848, 0.3856], ["P", 0.3779, 0.1256, 0.3876], ["P", 0.1293, 0.8803, 0.3738], ["P", 0.3738, 0.6412, 0.3839], ["P", 0.6318, 0.3829, 0.3883], ["P", 0.8593, 0.1577, 0.3864], ["P", 0.6212, 0.89, 0.3901], ["P", 0.8793, 0.6297, 0.3872], ["In", 0.0016, 0.2564, 0.3418], ["In", 0.2613, 0.0112, 0.3389], ["In", 0.9955, 0.7457, 0.3397], ["In", 0.2525, 0.5064, 0.3418], ["In", 0.5085, 0.2504, 0.3437], ["In", 0.7483, 0.0083, 0.3438], ["In", 0.5092, 0.7604, 0.3428], ["In", 0.7557, 0.505, 0.343], ["P", 0.125, 0.125, 0.2982], ["P", 0.375, 0.375, 0.2982], ["P", 0.125, 0.625, 0.2982], ["P", 0.375, 0.875, 0.2982], ["P", 0.625, 0.125, 0.2982], ["P", 0.875, 0.375, 0.2982], ["P", 0.625, 0.625, 0.2982], ["P", 0.875, 0.875, 0.2982], ["In", 0.0, 0.0, 0.2556], ["In", 0.25, 0.25, 0.2556], ["In", 0.0, 0.5, 0.2556], ["In", 0.25, 0.75, 0.2556], ["In", 0.5, 0.0, 0.2556], ["In", 0.75, 0.25, 0.2556], ["In", 0.5, 0.5, 0.2556], ["In", 0.75, 0.75, 0.2556], ["P", 0.125, 0.375, 0.213], ["P", 0.375, 0.125, 0.213], ["P", 0.125, 0.875, 0.213], ["P", 0.375, 0.625, 0.213], ["P", 0.625, 0.375, 0.213], ["P", 0.875, 0.125, 0.213], ["P", 0.625, 0.875, 0.213], ["P", 0.875, 0.625, 0.213], ["In", 0.0, 0.25, 0.1704], ["In", 0.25, 0.0, 0.1704], ["In", 0.0, 0.75, 0.1704], ["In", 0.25, 0.5, 0.1704], ["In", 0.5, 0.25, 0.1704], ["In", 0.75, 0.0, 0.1704], ["In", 0.5, 0.75, 0.1704], ["In", 0.75, 0.5, 0.1704], ["P", 0.125, 0.125, 0.1278], ["P", 0.375, 0.375, 0.1278], ["P", 0.125, 0.625, 0.1278], ["P", 0.375, 0.875, 0.1278], ["P", 0.625, 0.125, 0.1278], ["P", 0.875, 0.375, 0.1278], ["P", 0.625, 0.625, 0.1278], ["P", 0.875, 0.875, 0.1278], ["In", 0.0096, 0.9944, 0.085], ["In", 0.2615, 0.2383, 0.0866], ["In", 0.0126, 0.491, 0.0854], ["In", 0.2546, 0.7441, 0.085], ["In", 0.507, 0.9964, 0.0869], ["In", 0.7536, 0.2471, 0.0862], ["In", 0.5031, 0.5007, 0.0857], ["In", 0.7601, 0.7416, 0.0879], ["P", 0.1472, 0.3661, 0.0444], ["P", 0.4049, 0.1351, 0.042], ["P", 0.1581, 0.8892, 0.0421], ["P", 0.3775, 0.6177, 0.0402], ["P", 0.6562, 0.3988, 0.0452], ["P", 0.876, 0.118, 0.0429], ["P", 0.6265, 0.8609, 0.0484], ["P", 0.9089, 0.6425, 0.047], ["In", 0.0062, 0.25, 0.0082], ["In", 0.3143, 0.988, 0.9987], ["In", 0.0246, 0.7754, 0.0008], ["In", 0.2734, 0.4828, 0.9934], ["In", 0.5131, 0.2961, 0.0062], ["In", 0.7621, 0.9655, 0.0075], ["In", 0.5056, 0.7474, 0.0007], ["In", 0.7761, 0.5481, 0.0026], ["N", 0.0042, 0.3, 0.9515], ["O", 0.2399, 0.0198, 0.742], ["O", 0.29, 0.5892, 0.9407], ["O", 0.3418, 0.7085, 0.6005], ["O", 0.8295, 0.4508, 0.6433], ["Al", 0.316, 0.8922, 0.7215], ["O", 0.9239, 0.2323, 0.8731], ["N", 0.4627, 0.1866, 0.8221], ["Al", 0.364, 0.3049, 0.6784], ["O", 0.1443, 0.2299, 0.5763], ["O", 0.1187, 0.6619, 0.4544], ["O", 0.9282, 0.2415, 0.7629], ["O", 0.0183, 0.0061, 0.5778], ["N", 0.8512, 0.8555, 0.5676], ["N", 0.9536, 0.8489, 0.6764], ["O", 0.1002, 0.5268, 0.9792], ["Al", 0.1443, 0.6162, 0.9398], ["O", 0.4888, 0.4643, 0.5544], ["Al", 0.1027, 0.6847, 0.5048], ["O", 0.9618, 0.6385, 0.6477], ["La", 0.2715, 0.1072, 0.808], ["La", 0.1254, 0.5015, 0.8348], ["Al", 0.0053, 0.275, 0.566], ["O", 0.2162, 0.0536, 0.6195], ["Al", 0.8887, 0.4136, 0.6889], ["Al", 0.4671, 0.3406, 0.5791], ["O", 0.7152, 0.8963, 0.7023], ["O", 0.3829, 0.3541, 0.9667], ["N", 0.3742, 0.4105, 0.4545], ["Al", 0.4303, 0.8852, 0.8529], ["O", 0.1748, 0.7143, 0.6681], ["N", 0.609, 0.5779, 0.6161], ["Al", 0.857, 0.1383, 0.5124], ["Al", 0.5797, 0.9049, 0.9295], ["O", 0.8582, 0.9881, 0.5023], ["La", 0.128, 0.8628, 0.8747], ["O", 0.748, 0.7357, 0.8225], ["Al", 0.1549, 0.0749, 0.5752], ["O", 0.72, 0.3643, 0.8785], ["Al", 0.0607, 0.296, 0.781], ["O", 0.8224, 0.5728, 0.8694], ["Al", 0.7625, 0.8727, 0.5245], ["O", 0.633, 0.535, 0.8223], ["Al", 0.0506, 0.7621, 0.6428], ["O", 0.1002, 0.7552, 0.9469], ["Al", 0.5154, 0.2084, 0.6345], ["N", 0.6925, 0.1521, 0.8373], ["O", 0.4008, 0.2507, 0.5439], ["Al", 0.8378, 0.9489, 0.6745], ["N", 0.4346, 0.355, 0.633], ["Al", 0.5414, 0.1283, 0.8651], ["Al", 0.5854, 0.7071, 0.4897], ["N", 0.9857, 0.2285, 0.5145], ["O", 0.8018, 0.1215, 0.5616], ["N", 0.2167, 0.794, 0.7458], ["La", 0.4769, 0.3945, 0.8277], ["O", 0.6953, 0.9647, 0.952], ["N", 0.9379, 0.7616, 0.8818], ["Al", 0.6738, 0.2793, 0.9189], ["O", 0.9606, 0.6354, 0.5189], ["O", 0.6309, 0.7761, 0.9049], ["Al", 0.7959, 0.3366, 0.7631], ["O", 0.1036, 0.4451, 0.4864], ["O", 0.5098, 0.8275, 0.4743], ["Al", 0.3557, 0.7154, 0.5515], ["O", 0.7743, 0.1886, 0.9347], ["Al", 0.1537, 0.6789, 0.719], ["N", 0.8608, 0.5381, 0.9482], ["N", 0.8315, 0.4755, 0.738], ["O", 0.8901, 0.871, 0.9825], ["O", 0.7445, 0.9359, 0.8611], ["Al", 0.2319, 0.9132, 0.507], ["O", 0.7361, 0.5702, 0.5445], ["O", 0.0576, 0.443, 0.7672], ["O", 0.8518, 0.0475, 0.7159], ["O", 0.0331, 0.3931, 0.6902], ["O", 0.6083, 0.3677, 0.9538], ["La", 0.7721, 0.2374, 0.628], ["N", 0.3558, 0.8809, 0.6695], ["O", 0.954, 0.6051, 0.8082], ["Al", 0.7534, 0.4702, 0.8422], ["O", 0.0613, 0.1323, 0.6994], ["La", 0.2928, 0.44, 0.5094], ["N", 0.6213, 0.0101, 0.7788], ["O", 0.0628, 0.7609, 0.5933], ["O", 0.4322, 0.3811, 0.7178], ["Al", 0.4762, 0.3672, 0.9261], ["O", 0.0543, 0.0475, 0.4633], ["Al", 0.8646, 0.0017, 0.5866], ["Al", 0.9828, 0.9244, 0.4809], ["O", 0.1126, 0.9025, 0.8084], ["Al", 0.9991, 0.4547, 0.9468], ["Al", 0.343, 0.5087, 0.7036], ["O", 0.3339, 0.8361, 0.8895], ["O", 0.9254, 0.8717, 0.4383], ["O", 0.7598, 0.6521, 0.6861], ["N", 0.6227, 0.4729, 0.6891], ["Al", 0.6246, 0.673, 0.8012], ["Al", 0.3702, 0.9484, 0.9224], ["La", 0.6584, 0.5708, 0.92], ["Al", 0.008, 0.858, 0.5606], ["N", 0.5375, 0.7898, 0.826], ["N", 0.4513, 0.0563, 0.496], ["O", 0.5107, 0.6843, 0.5368], ["O", 0.8396, 0.957, 0.7838], ["Al", 0.3404, 0.0293, 0.6467], ["O", 0.2409, 0.6451, 0.5258], ["N", 0.4901, 0.4807, 0.8928], ["Al", 0.1131, 0.1484, 0.4949], ["O", 0.2365, 0.2277, 0.4813], ["Al", 0.8797, 0.6922, 0.8393], ["La", 0.027, 0.8994, 0.748], ["N", 0.0615, 0.5357, 0.9031], ["N", 0.9981, 0.6755, 0.731], ["Al", 0.3341, 0.148, 0.5126], ["N", 0.2645, 0.0383, 0.9445], ["Al", 0.7028, 0.5594, 0.724], ["O", 0.1265, 0.2944, 0.8253], ["Al", 0.7132, 0.5395, 0.651], ["Al", 0.4849, 0.9117, 0.5154], ["Al", 0.9769, 0.3956, 0.5055], ["O", 0.5925, 0.2535, 0.5916], ["La", 0.3639, 0.6307, 0.8802], ["O", 0.353, 0.8594, 0.5351], ["N", 0.3078, 0.1635, 0.68], ["Al", 0.5002, 0.9047, 0.784], ["O", 0.9548, 0.2468, 0.6127], ["O", 0.2225, 0.5468, 0.7315], ["La", 0.5528, 0.7799, 0.6882], ["N", 0.4097, 0.6157, 0.6746], ["O", 0.8399, 0.2717, 0.6931], ["La", 0.9103, 0.5972, 0.584], ["O", 0.5337, 0.2347, 0.903], ["La", 0.6019, 0.1414, 0.5327], ["La", 0.1643, 0.1703, 0.9115], ["O", 0.3182, 0.4908, 0.8348], ["N", 0.7434, 0.747, 0.4905], ["O", 0.5969, 0.5821, 0.4651], ["Al", 0.8008, 0.2563, 0.8492], ["Al", 0.2376, 0.8184, 0.7974], ["Al", 0.9279, 0.6197, 0.9059], ["O", 0.4644, 0.0768, 0.6238], ["Al", 0.8131, 0.6021, 0.5007], ["N", 0.866, 0.4624, 0.474], ["O", 0.2007, 0.0519, 0.8649], ["Al", 0.5961, 0.1688, 0.791], ["O", 0.9952, 0.0731, 0.9247], ["La", 0.1329, 0.2502, 0.6426], ["Al", 0.5911, 0.5735, 0.563], ["N", 0.3589, 0.9242, 0.8088], ["N", 0.4552, 0.8812, 0.9635], ["La", 0.8643, 0.9273, 0.9181], ["O", 0.5958, 0.228, 0.6762], ["O", 0.6252, 0.9375, 0.534], ["O", 0.8171, 0.0339, 0.6341], ["N", 0.21, 0.058, 0.5269], ["Al", 0.7416, 0.9783, 0.7443], ["Al", 0.904, 0.7028, 0.6891], ["N", 0.6456, 0.289, 0.76], ["O", 0.8208, 0.3678, 0.8138], ["O", 0.4599, 0.8621, 0.7384], ["O", 0.2831, 0.8939, 0.4587], ["N", 0.0846, 0.8443, 0.513], ["O", 0.2176, 0.7134, 0.8354], ["Al", 0.9536, 0.5563, 0.7601], ["Al", 0.7412, 0.0119, 0.8181], ["Al", 0.6644, 0.8149, 0.8567], ["Al", 0.203, 0.1419, 0.7169], ["Al", 0.9155, 0.2027, 0.9221], ["Al", 0.145, 0.4138, 0.7221], ["O", 0.7427, 0.2096, 0.4895], ["O", 0.2476, 0.3986, 0.6827], ["O", 0.1739, 0.2677, 0.7468], ["O", 0.9737, 0.4187, 0.5571], ["Al", 0.3165, 0.7335, 0.6484], ["O", 0.6295, 0.6319, 0.9812], ["Al", 0.5846, 0.3357, 0.7123], ["N", 0.5003, 0.987, 0.8886], ["Al", 0.5023, 0.5083, 0.6475], ["Al", 0.9279, 0.1743, 0.7159], ["O", 0.6267, 0.6583, 0.7517]]}, "structure_after_r2scan": {"lattice_angstrom": [[11.81, 0.0, 0.0], [0.0, 11.81, 0.0], [0.0, 0.0, 34.653]], "sites_fractional": [["In", 0.9886, 0.9953, 0.4023], ["In", 0.2651, 0.2794, 0.4221], ["In", 0.0, 0.5089, 0.4339], ["In", 0.2225, 0.7443, 0.4209], ["In", 0.4286, 0.9621, 0.435], ["In", 0.7622, 0.2934, 0.4377], ["In", 0.4821, 0.4825, 0.4241], ["In", 0.7606, 0.7682, 0.4272], ["P", 0.1146, 0.3829, 0.3837], ["P", 0.3687, 0.12, 0.386], ["P", 0.1262, 0.8686, 0.3713], ["P", 0.373, 0.6307, 0.3843], ["P", 0.6244, 0.3686, 0.3854], ["P", 0.8579, 0.1487, 0.3842], ["P", 0.6113, 0.8855, 0.3897], ["P", 0.8681, 0.6204, 0.3859], ["In", 0.9997, 0.2533, 0.3407], ["In", 0.2555, 0.0052, 0.3382], ["In", 0.9871, 0.7369, 0.3394], ["In", 0.2485, 0.5014, 0.3417], ["In", 0.4994, 0.243, 0.3425], ["In", 0.7399, 0.0006, 0.3434], ["In", 0.5039, 0.7544, 0.3427], ["In", 0.7473, 0.4967, 0.3422], ["P", 0.125, 0.125, 0.2982], ["P", 0.375, 0.375, 0.2982], ["P", 0.125, 0.625, 0.2982], ["P", 0.375, 0.875, 0.2982], ["P", 0.625, 0.125, 0.2982], ["P", 0.875, 0.375, 0.2982], ["P", 0.625, 0.625, 0.2982], ["P", 0.875, 0.875, 0.2982], ["In", 0.0, 0.0, 0.2556], ["In", 0.25, 0.25, 0.2556], ["In", 0.0, 0.5, 0.2556], ["In", 0.25, 0.75, 0.2556], ["In", 0.5, 0.0, 0.2556], ["In", 0.75, 0.25, 0.2556], ["In", 0.5, 0.5, 0.2556], ["In", 0.75, 0.75, 0.2556], ["P", 0.125, 0.375, 0.213], ["P", 0.375, 0.125, 0.213], ["P", 0.125, 0.875, 0.213], ["P", 0.375, 0.625, 0.213], ["P", 0.625, 0.375, 0.213], ["P", 0.875, 0.125, 0.213], ["P", 0.625, 0.875, 0.213], ["P", 0.875, 0.625, 0.213], ["In", 0.0, 0.25, 0.1704], ["In", 0.25, 0.0, 0.1704], ["In", 0.0, 0.75, 0.1704], ["In", 0.25, 0.5, 0.1704], ["In", 0.5, 0.25, 0.1704], ["In", 0.75, 0.0, 0.1704], ["In", 0.5, 0.75, 0.1704], ["In", 0.75, 0.5, 0.1704], ["P", 0.125, 0.125, 0.1278], ["P", 0.375, 0.375, 0.1278], ["P", 0.125, 0.625, 0.1278], ["P", 0.375, 0.875, 0.1278], ["P", 0.625, 0.125, 0.1278], ["P", 0.875, 0.375, 0.1278], ["P", 0.625, 0.625, 0.1278], ["P", 0.875, 0.875, 0.1278], ["In", 0.0047, 0.9966, 0.0842], ["In", 0.2586, 0.2395, 0.086], ["In", 0.0071, 0.4941, 0.0847], ["In", 0.2505, 0.7464, 0.0841], ["In", 0.5038, 0.998, 0.0864], ["In", 0.75, 0.2494, 0.0853], ["In", 0.4989, 0.5036, 0.085], ["In", 0.7555, 0.7454, 0.0865], ["P", 0.1307, 0.3566, 0.0436], ["P", 0.3944, 0.1279, 0.0401], ["P", 0.1469, 0.8871, 0.0398], ["P", 0.3617, 0.6092, 0.0392], ["P", 0.6463, 0.3968, 0.0433], ["P", 0.8608, 0.1094, 0.041], ["P", 0.6121, 0.8554, 0.0464], ["P", 0.8987, 0.6403, 0.0442], ["In", 0.9895, 0.2412, 0.0055], ["In", 0.2987, 0.9855, 0.9948], ["In", 0.0083, 0.7777, 0.9982], ["In", 0.2477, 0.4708, 0.9935], ["In", 0.4995, 0.2903, 0.0064], ["In", 0.7408, 0.9608, 0.0027], ["In", 0.4868, 0.74, 0.9994], ["In", 0.762, 0.5453, 0.0002], ["N", 0.9738, 0.2773, 0.9475], ["O", 0.2053, 0.9894, 0.738], ["O", 0.2572, 0.5724, 0.9412], ["O", 0.322, 0.6865, 0.597], ["O", 0.7959, 0.4163, 0.6406], ["Al", 0.2801, 0.8619, 0.7176], ["O", 0.8883, 0.21, 0.8702], ["N", 0.4274, 0.1586, 0.8184], ["Al", 0.3296, 0.2762, 0.6743], ["O", 0.1142, 0.2106, 0.5726], ["O", 0.1095, 0.6441, 0.4513], ["O", 0.8937, 0.2106, 0.7601], ["O", 0.991, 0.9879, 0.5706], ["N", 0.8338, 0.8273, 0.5621], ["N", 0.9222, 0.82, 0.6726], ["O", 0.0681, 0.5011, 0.9764], ["Al", 0.1106, 0.5952, 0.939], ["O", 0.4523, 0.4415, 0.5511], ["Al", 0.0961, 0.6678, 0.5023], ["O", 0.9235, 0.6197, 0.638], ["La", 0.2379, 0.0784, 0.8042], ["La", 0.0918, 0.473, 0.8318], ["Al", 0.9738, 0.2515, 0.5616], ["O", 0.1821, 0.0281, 0.6158], ["Al", 0.855, 0.3818, 0.6861], ["Al", 0.4377, 0.3162, 0.5763], ["O", 0.6803, 0.8663, 0.6973], ["O", 0.361, 0.3436, 0.9685], ["N", 0.3618, 0.3934, 0.4536], ["Al", 0.3948, 0.8582, 0.8494], ["O", 0.1415, 0.6807, 0.6636], ["N", 0.578, 0.5477, 0.6124], ["Al", 0.8354, 0.1093, 0.5076], ["Al", 0.548, 0.8838, 0.9254], ["O", 0.8381, 0.9595, 0.496], ["La", 0.0943, 0.8318, 0.8699], ["O", 0.7124, 0.7067, 0.8186], ["Al", 0.128, 0.0565, 0.5712], ["O", 0.6837, 0.3376, 0.8748], ["Al", 0.0258, 0.2663, 0.7782], ["O", 0.7912, 0.545, 0.8659], ["Al", 0.7442, 0.8468, 0.5197], ["O", 0.5982, 0.5065, 0.8187], ["Al", 0.0204, 0.7374, 0.6382], ["O", 0.0675, 0.7356, 0.9434], ["Al", 0.4822, 0.1796, 0.6307], ["N", 0.6567, 0.1256, 0.833], ["O", 0.3749, 0.2304, 0.5397], ["Al", 0.8053, 0.919, 0.6703], ["N", 0.4021, 0.3259, 0.629], ["Al", 0.5066, 0.103, 0.8615], ["Al", 0.5629, 0.6906, 0.4875], ["N", 0.9599, 0.2054, 0.5093], ["O", 0.7752, 0.0912, 0.5556], ["N", 0.1819, 0.7619, 0.7414], ["La", 0.4467, 0.3639, 0.8304], ["O", 0.6656, 0.9394, 0.948], ["N", 0.9031, 0.7359, 0.8771], ["Al", 0.6393, 0.2545, 0.9157], ["O", 0.9721, 0.606, 0.5188], ["O", 0.595, 0.7523, 0.9009], ["Al", 0.7602, 0.3073, 0.7603], ["O", 0.0779, 0.4141, 0.4804], ["O", 0.4866, 0.805, 0.4695], ["Al", 0.3384, 0.6972, 0.5485], ["O", 0.7396, 0.1627, 0.9312], ["Al", 0.12, 0.6465, 0.7144], ["N", 0.8323, 0.5174, 0.9444], ["N", 0.7964, 0.4442, 0.7343], ["O", 0.8677, 0.8622, 0.9791], ["O", 0.7089, 0.9085, 0.8564], ["Al", 0.2144, 0.8972, 0.5038], ["O", 0.6943, 0.5332, 0.5372], ["O", 0.0224, 0.4124, 0.7638], ["O", 0.8158, 0.0172, 0.7114], ["O", 0.9997, 0.3648, 0.6866], ["O", 0.581, 0.3433, 0.9514], ["La", 0.7409, 0.2078, 0.6256], ["N", 0.3189, 0.8526, 0.6655], ["O", 0.9194, 0.5798, 0.8033], ["Al", 0.7187, 0.4437, 0.8392], ["O", 0.0264, 0.1004, 0.6962], ["La", 0.2679, 0.4186, 0.5077], ["N", 0.5847, 0.9822, 0.7742], ["O", 0.0527, 0.7522, 0.5904], ["O", 0.3987, 0.3526, 0.7129], ["Al", 0.4456, 0.3485, 0.9264], ["O", 0.0382, 0.0275, 0.46], ["Al", 0.8398, 0.9744, 0.5821], ["Al", 0.968, 0.9023, 0.4767], ["O", 0.0756, 0.8678, 0.8038], ["Al", 0.9699, 0.4322, 0.9434], ["Al", 0.3087, 0.479, 0.6998], ["O", 0.3004, 0.8118, 0.8869], ["O", 0.916, 0.8538, 0.4324], ["O", 0.7278, 0.6212, 0.6819], ["N", 0.589, 0.4447, 0.685], ["Al", 0.5889, 0.6446, 0.7975], ["Al", 0.3383, 0.9264, 0.9191], ["La", 0.6304, 0.5504, 0.9192], ["Al", 0.9918, 0.8376, 0.5563], ["N", 0.5019, 0.7626, 0.8219], ["N", 0.4309, 0.0369, 0.4921], ["O", 0.4879, 0.6623, 0.533], ["O", 0.8026, 0.9296, 0.7792], ["Al", 0.3054, 0.0022, 0.6433], ["O", 0.2331, 0.6249, 0.5207], ["N", 0.4607, 0.462, 0.8928], ["Al", 0.0917, 0.1306, 0.4918], ["O", 0.2165, 0.2062, 0.4768], ["Al", 0.8445, 0.664, 0.8352], ["La", 0.9896, 0.8649, 0.7437], ["N", 0.0336, 0.5157, 0.8999], ["N", 0.9646, 0.6388, 0.724], ["Al", 0.3125, 0.1279, 0.5091], ["N", 0.241, 0.0269, 0.9403], ["Al", 0.6686, 0.5303, 0.7202], ["O", 0.0944, 0.2636, 0.8219], ["Al", 0.6833, 0.5093, 0.647], ["Al", 0.4646, 0.8918, 0.5109], ["Al", 0.9486, 0.3761, 0.5015], ["O", 0.5622, 0.2262, 0.5876], ["La", 0.3272, 0.6034, 0.8801], ["O", 0.3346, 0.8403, 0.5312], ["N", 0.2722, 0.1355, 0.6761], ["Al", 0.4644, 0.8754, 0.7801], ["O", 0.9214, 0.2175, 0.6074], ["O", 0.1893, 0.5154, 0.7283], ["La", 0.5163, 0.7488, 0.6841], ["N", 0.3747, 0.5855, 0.6701], ["O", 0.8096, 0.2393, 0.6895], ["La", 0.8762, 0.5851, 0.5725], ["O", 0.4975, 0.2166, 0.8985], ["La", 0.5816, 0.1226, 0.5277], ["La", 0.1275, 0.1457, 0.9058], ["O", 0.2827, 0.4558, 0.8365], ["N", 0.7226, 0.7201, 0.4863], ["O", 0.5913, 0.5573, 0.465], ["Al", 0.7651, 0.2293, 0.8459], ["Al", 0.2034, 0.7875, 0.793], ["Al", 0.8979, 0.5961, 0.9021], ["O", 0.4284, 0.0499, 0.6197], ["Al", 0.7321, 0.5501, 0.4877], ["N", 0.836, 0.4369, 0.4684], ["O", 0.1627, 0.0206, 0.8604], ["Al", 0.5599, 0.1414, 0.7869], ["O", 0.9592, 0.0487, 0.9198], ["La", 0.0957, 0.2227, 0.6397], ["Al", 0.5576, 0.546, 0.5602], ["N", 0.3229, 0.8942, 0.8047], ["N", 0.4262, 0.8658, 0.9602], ["La", 0.8314, 0.9012, 0.9138], ["O", 0.5638, 0.2001, 0.6719], ["O", 0.6061, 0.9126, 0.5281], ["O", 0.7874, 0.0019, 0.629], ["N", 0.1893, 0.0403, 0.5235], ["Al", 0.7046, 0.949, 0.7397], ["Al", 0.8714, 0.6718, 0.6826], ["N", 0.6121, 0.2581, 0.7553], ["O", 0.7849, 0.3409, 0.8104], ["O", 0.4235, 0.8307, 0.7347], ["O", 0.2663, 0.8831, 0.4551], ["N", 0.0705, 0.8259, 0.5087], ["O", 0.1863, 0.6833, 0.8313], ["Al", 0.9188, 0.5259, 0.7559], ["Al", 0.7047, 0.985, 0.8136], ["Al", 0.6291, 0.7873, 0.8526], ["Al", 0.1683, 0.1116, 0.7133], ["Al", 0.8811, 0.1792, 0.9193], ["Al", 0.111, 0.3832, 0.7189], ["O", 0.7222, 0.178, 0.4828], ["O", 0.2129, 0.3694, 0.6787], ["O", 0.1379, 0.2372, 0.7432], ["O", 0.938, 0.3928, 0.5523], ["Al", 0.2832, 0.7049, 0.6444], ["O", 0.6112, 0.6247, 0.9788], ["Al", 0.5508, 0.3071, 0.7083], ["N", 0.4662, 0.9622, 0.8842], ["Al", 0.4717, 0.4791, 0.6448], ["Al", 0.8939, 0.1423, 0.7135], ["O", 0.5927, 0.6292, 0.7479]]}, "definitions": "The barrier for holes is the channel's valence edge less the insulator's, and that for electrons is the insulator's conduction edge less the channel's. By our own rule, the glass's valence edge passes over one filled level for every 20 anions, which in oxides usually puts it 0.2 to 0.7 eV under the highest, and with nitrogen can put it further. Its conduction edge passes over up to as many empty levels that are spread over fewer than ten atoms.", "run_times": ["r²SCAN and HSE06 on the channel's crystal in our DFT code (8 atoms): 28 s on 16 vCPUs (AMD EPYC).", "melt, quench and vibrations of the glass with PET-MAD, 6 runs (115 atoms): 1,833 to 2,928 s each on 4 vCPUs (AMD EPYC, Intel Xeon).", "r²SCAN relaxation of the glass in our DFT code, 6 runs (115 atoms): 141 to 360 s each on 16 vCPUs (AMD EPYC).", "levels of the glass in our DFT code, once with HSE06 and twice with dielectric-dependent PBE0, 6 runs (115 atoms): 188 to 336 s each on 16 vCPUs (AMD EPYC, Intel Xeon).", "melt and quench of the insulator on the channel with PET-MAD, 10 runs (269 atoms): 971 to 1,706 s each on 16 vCPUs (AMD EPYC).", "r²SCAN relaxation of the stack in our DFT code, 10 runs (269 atoms): 377 to 1,032 s each on 16 vCPUs (AMD EPYC, Intel Xeon)."]}